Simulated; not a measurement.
{"formula": "Zr2Ru5SiB2", "space_group": "P4/mbm", "property": "relaxed structure and formation energy", "method": {"name": "r²SCAN", "program": "dft", "known_error": "On alloys and other crystals with few anions or none in our tests, it missed measured formation enthalpies by 0.05 eV per atom and volumes by 1.5% on average. Its competing phases and elements may have used any of our builds. Put on one zero, their energies agreed within 0.13 meV per atom in nine of ten, but about one magnetic run in fifty ended in another state."}, "notes": ["A learned potential took the relaxation's first steps, and DFT finished it. No distortion of lower symmetry was looked for, except any that an order of spins or orbitals brings, so the crystal may be unstable against one.", "The hull is built from a list of measured and predicted phases of these elements, in the same method. Most of those were relaxed by a learned potential and then loosely by DFT, which in a few left the potential's cell as it was.", "In our tests the cohesive energies of 22 transition metals missed by 0.4 eV per atom on average, and a compound carries its elements' errors in proportion.", "The states at the Fermi level are averaged over about 0.1 eV.", "A label such as Ru1 counts that element's sites, in the structure's order.", "Our list of phases has no other structure of this formula, so none was compared."], "structure": {"cell": {"a": 9.274, "c": 3.034}, "sites": [["Zr", "4g", 0.1754, 0.6754, 0], ["Ru", "2c", 0, 0.5, 0.5], ["Ru", "8j", 0.0688, 0.2115, 0.5], ["Si", "2a", 0, 0, 0], ["B", "4g", 0.3759, 0.8759, 0]], "relaxed_in": "r²SCAN", "before_relaxation": {"source": "a calculated one from the Alexandria database", "space_group": "P4/mbm", "cell": {"a": 9.348, "c": 3.054}, "sites": [["Zr", "4g", 0.1757, 0.6757, 0], ["Ru", "2c", 0, 0.5, 0.5], ["Ru", "8j", 0.0683, 0.2115, 0.5], ["Si", "2a", 0, 0, 0], ["B", "4g", 0.3759, 0.8759, 0]]}}, "values": {"formation_energy_eV_per_atom": -0.77, "energy_above_hull_meV_per_atom": 0, "cohesive_energy_eV_per_atom": 6.76, "band_gap_eV": 0.0, "states_at_fermi_level_per_eV_per_atom": 0.35, "unenhanced_sommerfeld_coefficient_mJ_per_K2_per_mol_of_atoms": 0.83, "density_g_per_cm3": 9.38, "volume_Å3_per_atom": 13.05, "magnetic_order": "none", "dimensions_of_bonding": 3, "is_polar": false, "nearest_neighbours_Å": {"Ru–B": 2.21, "Ru–Si": 2.56, "Zr–B": 2.63}, "neighbours": {"Zr": "3 B (1 at 2.63 and 2 at 2.82 Å), 10 Ru (2 at 2.76, 4 at 2.84 and 4 at 2.92 Å) and 2 Zr at 3.03 Å", "Ru1": "4 B at 2.23 Å, 6 Ru (4 at 2.75 and 2 at 3.03 Å) and 4 Zr at 2.76 Å", "Ru2": "2 B at 2.21 Å (87° apart), 2 Si at 2.56 Å, 6 Ru at 2.75 to 3.03 Å and 4 Zr (2 at 2.84 and 2 at 2.92 Å)", "Si": "8 Ru at 2.56 Å [cube]", "B": "6 Ru (4 at 2.21 and 2 at 2.23 Å) and 3 Zr (1 at 2.63 and 2 at 2.82 Å)"}, "shortest_distances_of_other_pairs_Å": {"Si–Si": 3.03, "Zr–Si": 3.42}, "lowest_mixture_of_other_formulas": [{"formula": "Zr2Ru5B4", "space_group": "Pbam", "share_of_atoms": 0.385, "formation_energy_eV_per_atom": -0.605, "structure_is_by_analogy": true}, {"formula": "ZrRu4Si2", "space_group": "Pnma", "share_of_atoms": 0.35, "formation_energy_eV_per_atom": -0.696, "structure_is_by_analogy": true}, {"formula": "Zr3Ru5B2", "space_group": "P4/mbm", "share_of_atoms": 0.25, "formation_energy_eV_per_atom": -0.678, "structure_is_from": "Alexandria"}, {"formula": "ZrB2", "space_group": "P6/mmm", "share_of_atoms": 0.015, "formation_energy_eV_per_atom": -1.063, "structure_is_from": "the Materials Project"}], "energy_above_that_mixture_meV_per_atom": -108}, "notes_on_the_results": {"notes": ["The formation energy is relative to ω-Zr (lower in r²SCAN than its usual form), hcp Ru, diamond Si and α-rhombohedral B.", "The relaxed crystal is itself among the listed phases, one from Alexandria.", "No lower state came from starting with parallel spins."]}, "run_times": {"relaxation_and_ground_state": ["The learned potential PET-MAD, first guess at the structure, which DFT may not use (20 atoms): 13 s on 4 vCPUs (AMD EPYC).", "r²SCAN single point, 4 runs (20 atoms): from 16 s (126 k-points, light settings) to 29 s (126 k-points, spin-polarised, light settings) on 4 vCPUs (Intel Xeon), summing to 1.7 min.", "r²SCAN single point (20 atoms, 352 k-points): 7 s on 16 vCPUs (AMD EPYC).", "r²SCAN relaxation (20 atoms, 144 k-points, 6 steps): 23 s on 4 vCPUs (AMD EPYC 9R45).", "r²SCAN relaxation (20 atoms, 352 k-points, 4 steps): 9 s on 16 vCPUs (AMD EPYC).", "r²SCAN single point with band energies (20 atoms, 162 k-points, bands at 114 k-points): 46 s on 4 vCPUs (Intel Xeon 6975P-C).", "Together these used 16 vCPU-minutes."]}}